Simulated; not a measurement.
{"formula": "RbCdI3·H2O", "space_group": "Cc", "property": "band gap under pressure", "method": {"name": "r²SCAN+rVV10, from cells of slightly less and more volume with the shape and atoms relaxed, at 0 K", "program": "dft", "known_error": "In our tests of r²SCAN on nine mostly stiff crystals without moments, the gap's dE/d ln V was on average 1.0 eV from the measured one and its dE/dP 7 meV per GPa, though a soft crystal's error per GPa can be many times that."}, "notes": ["The slopes leave out spin–orbit coupling, which can change them.", "The remaining notes are on the crystal's structure and ground state.", "The gap in r²SCAN+rVV10 is typically 20 to 30% too narrow, by our tests.", "With spin–orbit coupling a gap in r²SCAN+rVV10 is usually too narrow, so it needn't be nearer the real one than the gap without."], "caution": "Some of these results are doubtful; see the notes after them.", "values": {"gap_slope_with_pressure_meV_per_GPa": -16.5, "gap_slope_with_log_volume_eV": 0.21, "least_direct_gap_slope_with_log_volume_eV": 0.21, "hydrostatic_bulk_modulus_GPa": 12.6}, "structure": {"cell": {"a": 10.928, "b": 9.801, "c": 8.781, "beta": 90.88}, "sites": [["Rb", "4a", 0, 0.1122, 0], ["Cd", "4a", 0.1093, 0.4669, 0.6716], ["O", "4a", 0.4981, 0.3578, 0.8247], ["H", "4a", 0.0659, 0.19, 0.3733], ["H", "4a", 0.4268, 0.3063, 0.8549], ["I", "4a", 0.1973, 0.2038, 0.6634], ["I", "4a", 0.2824, 0.3287, 0.1626], ["I", "4a", 0.4471, 0.0077, 0.4187]], "relaxed_in": "r²SCAN+rVV10", "starting_structure": "a calculated one from the Materials Project"}, "ground_state": {"method": "r²SCAN+rVV10", "program": "dft", "energy_above_hull_meV_per_atom": 11, "band_gap_eV": 3.08, "band_gap_with_spin_orbit_eV": 2.78, "magnetic_order": "none"}, "notes_on_the_results": {"notes": ["With 2% less and more volume (steps of 0.02 in ln V), and the shape and atoms relaxed, the pressure changes by +0.27 and −0.24 GPa, which is a bulk modulus of 12.6 GPa. Each 1% of volume changes a by 0.43%, b by 0.42% and c by 0.15%, and the angles too.", "The r²SCAN+rVV10 gap changes by −4 meV when squeezed and by +5 meV when stretched, so dE/d ln V is 0.21 eV and dE/dP is −16.5 meV per GPa.", "The gap stays direct, so the least direct gap has nearly the same slope.", "A slope of under 1 eV in the volume is within the method's error, so even its sign is unsure."]}, "run_times": {"this_property": ["r²SCAN+rVV10 relaxation in a fixed cell, 9 runs (16 atoms, 100 k-points): from 35 s (3 steps) to 86 s (6 steps) on 16 vCPUs (AMD EPYC), summing to 7.4 min.", "r²SCAN+rVV10 single point with band energies, 3 runs (16 atoms, 24 k-points): from 12 s (bands at 31 k-points) to 16 s (bands at 50 k-points) on 16 vCPUs (AMD EPYC), summing to 41 s.", "Together these used 2.2 vCPU-hours."]}}